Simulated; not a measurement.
{"material": "F-43m NiMnSb(111) on P6₃/mmc Co(0001)", "family": "joints between two conductors", "design": {"substrate": "Co", "film": "NiMnSb", "fit": 1}, "method": "One abrupt interface between two stoichiometric slabs in vacuum, at 0 K, with the film strained to the substrate. Indices are on the axes of each space group's standard setting. Each crystal was relaxed beforehand in r²SCAN+rVV10 in VASP. The learned potential PET-MAD ranked its faces and endings, and with D3 chose the arrangement, and but for magnetic metals and some other magnets set the film's thinning and inner displacements and each slab's far face, which DFT holds as they are. r²SCAN+rVV10 in our DFT code (PAW, 480 eV, dipole correction) relaxed up to 6 Å on each side of the interface, and the same atoms of each slab alone, for up to three pairs of endings. The values are those of the pair with the highest work of separation less the cost of its two cuts, which is the potential's less what the bare slabs gain in DFT.", "check_against_measurements": {"summary": "The works were compared with published values for 30 pairs. The 6 pairs of solid elements, whose values rest on estimated surface energies, were 0.27 J/m² off (root mean square), but the 24 of a metal on a carbide, nitride or boride, mostly measured as liquid drops and then raised by 28% (the median by which the solid metals' calculated surface energies exceed their liquids' measured surface tensions), were 1.3 J/m² too high on average, and their differences hardly beat predicting none (1.15 against 1.26 J/m²). The work functions of 41 faces, nearly all of elements, were 0.31 eV off, and 0.11 eV too low on average. Works between other compounds, and the distance, are unchecked. About a fifth of the library was added after this comparison: most of its magnets, ordered alloys and semimetals, every crystal of over 24 atoms, and those with Pr, Nd or a noble gas.", "properties": {"work of separation": {"bar": "missed, with an error in a change of 1.18 J/m², against a bar of 0.45 and 1.44 for predicting no change", "least_change_taken_as_resolved": "1.45 J/m²"}, "contact potential": {"bar": "missed, with an error in a change of 0.41 eV, against a bar of 0.30 and 0.82 for predicting no change", "least_change_taken_as_resolved": "0.45 eV"}}}, "warnings": ["r²SCAN often makes a magnetic metal's moments too large, as it may NiMnSb's.", "Only one relative direction of the two magnets' spins was tried, with their net moments parallel.", "Nothing tests how far the two crystals would react in time, or whether this interface could be grown. Other faces, endings or oxygen contents can give very different values."], "substrate": {"formula": "Co", "space_group": "P6_3/mmc", "lattice_lengths_A": [2.466, 2.466, 4.003], "face": "(0001)", "cells_in_the_ending": 1, "outer_planes_before_relaxing": "Co, Co at 2.0 Å", "bare_work_function_eV": 5.09}, "film": {"formula": "NiMnSb", "space_group": "F-43m", "lattice_lengths_A": [5.867, 5.867, 5.867], "face": "(111)", "cells_in_the_ending": 1, "outer_planes_before_relaxing": "Mn, Ni at 0.8 Å, Sb at 1.7 Å", "on_the_relaxed_bare_face": "each element's outermost atom lies at a depth of 0.0 Å for Mn, 0.7 Å for Ni and 1.3 Å for Sb", "note": "The lattice lengths are the unstrained crystal's, and the bare levels the strained film's.", "bare_work_function_eV": 3.37}, "fit": "1 cell of NiMnSb(111) on 3 of Co(0001), with [10-1] along [1-100], in 15.8 Å² and 30 atoms; the film is strained by +3.0% and +3.0% in the plane and −3.3% along its normal", "values": {"work_of_separation_J_per_m2": 3.4, "shortest_distance_across_A": 2.49, "contact_potential_eV": -1.72}, "standard_errors": {}, "definitions": {"work_of_separation_J_per_m2": "The energy to part the interface into two relaxed slabs, with the film still strained.", "shortest_distance_across_A": "The shortest distance between an atom of the substrate and one of the film.", "contact_potential_eV": "The film's work function less the substrate's, on the bare faces that join."}, "search": ["the learned potential PET-MAD, with D3's dispersion, relaxed 32 placings, and has a work of separation of 5.22 J/m² for this one", "Co ends, before relaxing and in one cell of its face, in Co, Co at 2.0 Å", "NiMnSb ends, before relaxing and in one cell of its face, in Mn, Ni at 0.8 Å, Sb at 1.7 Å", "the potential has no spin, and was given Ni in place of Co and Ti in place of Mn", "in the search, ferromagnetic Co kept its bulk's structure throughout", "in the search, magnetic NiMnSb kept its bulk's structure throughout"], "other_endings": [], "bonding": "shortest distance across 2.49 Å (Mn–Co, the film's atom first); contacts within 1.17 times their covalent radii and 0.7 Å of both atoms' shortest: Mn–Co 19.0 per nm² at 2.49–2.50 Å, Ni–Co 19.0 per nm² at 2.64–2.65 Å", "magnetism": ["bulk NiMnSb is ferromagnetic, with 3.9 µB on Mn and 4.0 µB for each formula unit, which came lowest from 9 collinear starts in VASP's r²SCAN before it was relaxed, by 77 meV for each magnetic atom; longer and non-collinear orders weren't tried, and the real crystal's may differ", "in our DFT code's spheres, which differ from VASP's, its magnetic atoms nearest the interface have 3.6 µB on Mn, against 4.1 µB on Mn at the bare face; inside the slab they have 3.9 µB on Mn", "with spins started as in the bulk, the joined cell has 48.3 µB, and its parts 49.6"], "moments_of_the_structures_atoms_bohr_magnetons": [1.99, 1.9, 1.88, 1.9, 1.92, 1.92, 1.98, 1.9, 1.89, 1.9, 1.89, 1.92, 1.99, 1.9, 1.87, 1.9, 1.91, 1.92, -0.1, 0.11, 3.81, -0.04, 0.24, 3.86, -0.04, 0.23, 4.01, -0.04, 0.51, 3.58], "structure": {"cell_A": [[0.0, 4.272, 0.0], [-3.699, -2.136, 0.0], [0.0, 0.0, 38.4]], "symbols": "Co Co Co Co Co Co Co Co Co Co Co Co Co Co Co Co Co Co Sb Ni Mn Sb Ni Mn Sb Ni Mn Sb Ni Mn", "substrate_atoms": 18, "positions_from_the_learned_potential_A": [[-2.47, 1.42, 7.58], [-1.23, 0.71, 9.59], [-2.47, 1.42, 11.59], [-1.23, 0.71, 13.59], [-2.47, 1.42, 15.59], [-1.23, 0.71, 17.59], [-0.0, 1.42, 7.58], [-2.47, -1.42, 9.59], [-0.0, 1.42, 11.59], [-2.47, -1.42, 13.59], [-0.0, 1.42, 15.59], [-2.47, -1.42, 17.59], [-1.23, 3.56, 7.58], [-0.0, 2.85, 9.59], [-1.23, 3.56, 11.59], [-0.0, 2.85, 13.59], [-1.23, 3.56, 15.59], [-0.0, 2.85, 17.59], [-3.69, -0.73, 30.82], [-2.46, 1.41, 30.0], [-1.23, 3.54, 29.18], [-2.46, 1.41, 27.54], [-1.23, 3.54, 26.72], [-3.69, -0.73, 25.9], [-1.23, 3.54, 24.26], [-3.69, -0.73, 23.44], [-2.46, 1.41, 22.62], [-3.69, -0.73, 20.99], [-2.46, 1.41, 20.17], [-1.23, 3.54, 19.35]], "relaxed_positions_A": [[-2.47, 1.42, 7.58], [-1.23, 0.71, 9.59], [-2.47, 1.42, 11.59], [-1.23, 0.7, 13.56], [-2.47, 1.42, 15.62], [-1.25, 0.76, 17.58], [0.0, 1.42, 7.58], [-2.47, -1.42, 9.59], [0.0, 1.42, 11.59], [-2.46, -1.43, 13.56], [-0.0, 1.42, 15.57], [-2.51, -1.47, 17.58], [-1.23, 3.56, 7.58], [0.0, 2.85, 9.59], [-1.23, 3.56, 11.59], [-0.0, 2.85, 13.56], [-1.23, 3.56, 15.67], [0.05, 2.82, 17.58], [-3.69, -0.73, 30.75], [-2.46, 1.41, 29.93], [-1.23, 3.54, 29.11], [-2.46, 1.41, 27.47], [-1.23, 3.54, 26.66], [-3.69, -0.73, 25.84], [-1.23, 3.54, 24.2], [-3.69, -0.73, 23.37], [-2.46, 1.4, 22.53], [-3.69, -0.73, 20.85], [-2.46, 1.41, 19.83], [-1.23, 3.55, 19.59]], "largest_force_eV_per_A": 0.075}, "run_times": ["structure search with the learned potential PET-MAD and D3 (30 atoms): 51 s on 16 vCPUs (Intel Xeon).", "r²SCAN+rVV10 relaxation of a slab in our DFT code, 3 runs (12 to 30 atoms): 39 to 314 s each on 16 vCPUs (AMD EPYC, Intel Xeon).", "r²SCAN+rVV10 single point of a slab in our DFT code, 3 runs (12 to 30 atoms): 48 to 372 s each on 16 vCPUs (AMD EPYC, Intel Xeon)."]}